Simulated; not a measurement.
{"formula": "K2GeSe3", "space_group": "C2/m", "property": "relaxed structure and formation energy", "method": {"name": "r²SCAN+rVV10", "program": "dft"}, "notes": ["A learned potential took the relaxation's first steps, and DFT finished it. No distortion of lower symmetry was looked for, except any that an order of spins or orbitals brings, so the crystal may be unstable against one.", "The hull is built from a list of measured and predicted phases of these elements, in the same method. Most of those were relaxed by a learned potential and then loosely by DFT, which in a few left the potential's cell as it was.", "A label such as K1 counts that element's sites, in the structure's order.", "The formation energy is relative to bcc K, diamond Ge and trigonal Se.", "The gap in r²SCAN+rVV10 is typically 20 to 30% too narrow, by our tests."], "values": {"formation_energy_eV_per_atom": -1.004, "energy_above_hull_meV_per_atom": 5, "cohesive_energy_eV_per_atom": 3.34, "band_gap_eV": 1.66, "gap_is_direct": false, "least_direct_gap_eV": 1.77, "density_g_per_cm3": 3.46, "volume_Å3_per_atom": 31.03, "magnetic_order": "none", "dimensions_of_bonding": 3, "is_polar": false, "nearest_neighbours_Å": {"Ge–Se": 2.3, "K–Se": 3.22}, "neighbours": {"K1": "7 Se at 3.22 to 3.52 Å [distorted KSe₇ pentagonal bipyramid]", "K2": "7 Se (5 at 3.29 to 3.50 and 2 at 3.96 Å) [2 more Se at 4.17 Å]", "Ge": "4 Se (2 at 2.30 and 2 at 2.43 Å) [GeSe₄ tetrahedron, angles 95 to 120°]", "Se1": "2 Ge at 2.43 Å (85° apart) and 4 K (2 at 3.52 and 2 at 3.96 Å)", "Se2": "1 Ge at 2.30 Å and 5 K at 3.22 to 3.50 Å", "Se3": "1 Ge at 2.30 Å and 5 K at 3.31 to 3.49 Å"}, "shortest_distances_of_other_pairs_Å": {"Ge–Ge": 3.28, "K–Ge": 3.78}, "lowest_mixture_of_other_formulas": [{"formula": "K4Ge3Se8", "space_group": "Ccce", "share_of_atoms": 0.625, "formation_energy_eV_per_atom": -0.884, "structure_is_by_analogy": true}, {"formula": "K4GeSe4", "space_group": "P-43n", "share_of_atoms": 0.375, "formation_energy_eV_per_atom": -1.191, "structure_is_from": "the Materials Project"}], "energy_above_that_mixture_meV_per_atom": -5}, "measured": ["Measured on K4Ge2Se6 (triclinic, P-1): density 3.48 g/cm³ (directly measured density)."], "structure": {"cell": {"a": 13.524, "b": 6.93, "c": 9.638, "beta": 124.47}, "sites": [["K", "4i", 0.0885, 0, 0.3743], ["K", "4i", 0.3165, 0, 0.183], ["Ge", "4i", 0.3757, 0, 0.8098], ["Se", "4g", 0, 0.2422, 0], ["Se", "4i", 0.1928, 0, 0.7748], ["Se", "4i", 0.3837, 0, 0.5778]], "relaxed_in": "r²SCAN+rVV10", "before_relaxation": {"source": "a guess, made by putting other elements into another crystal's structure, and relaxing or resizing it with learned potentials", "space_group": "C2/m", "cell": {"a": 13.7, "b": 6.934, "c": 9.824, "beta": 124.76}, "sites": [["K", "4i", 0.0903, 0, 0.3784], ["K", "4i", 0.3137, 0, 0.1818], ["Ge", "4i", 0.3774, 0, 0.8128], ["Se", "4g", 0, 0.2405, 0], ["Se", "4i", 0.1955, 0, 0.7763], ["Se", "4i", 0.3844, 0, 0.5839]]}}, "notes_on_the_results": {"notes": ["Through its 4 Se, Ge shares an edge with 1 Ge. That count leaves out K.", "The crystal lies 5 meV per atom above another structure of this formula, one from the Materials Project in space group P-1. That structure has a formation energy of −1.009 eV per atom and 30.7 Å³ per atom, and is listed with 12 atoms in its primitive cell. On its own mesh of k-points, that structure's gap is 2.1 eV in r²SCAN+rVV10. The Materials Project or the COD lists a sample in that space group.", "The relaxed crystal is itself among the listed phases, one built by analogy with a form of Rb₂GeSe₃.", "No moments survive from a start with parallel spins.", "The band gap is indirect, from Γ to the zone-boundary point k = (1, 0, −0.5). The least direct gap lies at a point near k = (0.73, 0, −0.37). Here k is in the reciprocal axes of the conventional cell."], "on_the_method": {"known_error": "On compounds with a large volume per atom in our tests, it missed measured formation enthalpies by 0.06 eV per atom and volumes by 1.7% on average. Its competing phases and elements may have used any of our builds. Put on one zero, their energies agreed within 0.13 meV per atom in nine of ten, but about one magnetic run in fifty ended in another state."}}, "run_times": {"relaxation_and_ground_state": ["The learned potential PET-MAD, first guess at the structure, which DFT may not use (12 atoms): 11 s on 4 vCPUs (Intel Xeon).", "r²SCAN+rVV10 single point (12 atoms, 30 k-points, spin-polarised): 30 s on 4 vCPUs (Intel Xeon).", "r²SCAN+rVV10 single point (12 atoms, 108 k-points): 12 s on 16 vCPUs (Intel Xeon).", "r²SCAN+rVV10 relaxation (12 atoms, 30 k-points, 7 steps): 17 s on 16 vCPUs (Intel Xeon).", "r²SCAN+rVV10 single point with band energies (12 atoms, 30 k-points, bands at 62 k-points): 17 s on 16 vCPUs (Intel Xeon).", "r²SCAN+rVV10 single point with band energies, 2 runs (12 atoms, 30 k-points, bands at 11 k-points): 18 to 21 s each on 4 vCPUs (Intel Xeon).", "Together these used 18 vCPU-minutes."]}}